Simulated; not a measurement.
{"formula": "YPt5", "space_group": "Cmmm", "property": "plasma frequency and Fermi velocity", "method": {"name": "r²SCAN", "program": "The DFT code and BoltzTraP2 26.3.1", "known_error": "In our tests on 28 metals, its plasma frequencies missed the measured ones by 13% in the median and were mostly too high, most of all in the magnets Fe and FeSn, at 1.7 and 2.6 times the measured."}, "notes": ["BoltzTraP2 interpolated the bands from 2299 irreducible k-points. The sums over the Fermi surface are at 300 K, without spin–orbit coupling. The plasma frequency is Drude's, unscreened. All electrons are taken to have one mean free path λ, which isn't calculated. Correlations that make electrons heavier are left out."], "structure": {"cell": {"a": 4.033, "b": 12.311, "c": 4.016}, "sites": [["Y", "2a", 0, 0, 0], ["Pt", "2c", 0.5, 0, 0.5], ["Pt", "4i", 0, 0.3345, 0], ["Pt", "4j", 0, 0.173, 0.5]], "relaxed_in": "r²SCAN", "starting_structure": "a calculated one from the Alexandria database"}, "values": {"plasma_frequency_eV": 4.43, "rms_fermi_velocity_1e5_m_per_s": 3.51, "resistivity_times_mean_free_path_1e-16_ohm_m2": 10.7, "lowest_plasma_frequency_eV": 3.83, "highest_plasma_frequency_eV": 4.8, "resistivity_times_mean_free_path_along_best_axis_1e-16_ohm_m2": 9.49, "resistivity_times_mean_free_path_along_worst_axis_1e-16_ohm_m2": 13.2}, "ground_state": {"method": "r²SCAN", "program": "dft", "energy_above_hull_meV_per_atom": 65, "magnetic_order": "none"}, "notes_on_the_results": {"notes": ["The plasma frequency is 4.80 eV along c, 4.60 along a and 3.83 along b, with a root mean square of 4.43. On their own k-mesh, these sums have 1.01 states per eV and atom at the Fermi level.", "The resistivity times λ is 9.49 × 10⁻¹⁶ Ω m² along c, 10.0 along a and 13.2 along b, with a harmonic mean of 10.7.", "The remaining notes are on the crystal's structure and ground state.", "The crystal lies 65 meV per atom above another structure of this formula, one built by analogy with a form of CePt₅, in space group P6/mmm."]}, "run_times": {"this_property": ["r²SCAN single point with band energies (6 atoms, 480 k-points, bands at 136 k-points): 8 s on 4 vCPUs (AMD EPYC).", "r²SCAN single point with band energies, 7 runs (6 atoms, 480 k-points): from 11 s (bands at 320 k-points) to 22 s (bands at 904 k-points) on 16 vCPUs (Intel Xeon), summing to 1.8 min.", "BoltzTraP2, band interpolation and Boltzmann transport, 4 runs (6 atoms, 6 bands): from 3 s (136 irreducible k-points) to 20 s (2,299 irreducible k-points) on 4 vCPUs (AMD EPYC), summing to 33 s.", "Together these used 31 vCPU-minutes."]}}